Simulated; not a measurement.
{"formula": "Mo2Te3Se", "space_group": "P3m1", "property": "band gap", "method": {"name": "HSE06, without phonons or spin–orbit coupling, but for the values that name the coupling", "program": "dft"}, "notes": ["The change that spin–orbit coupling makes to the gap is from HSE06 made self-consistent with it.", "In our tests on 16 gaps under 4 eV, HSE06 with the coupling was 0.2 eV narrower than measured on average, and it can be 1 eV narrower in an ionic crystal."], "caution": "The crystal's structure or ground state is in some doubt; see the notes after the results.", "values": {"band_gap_eV": 0.99, "gap_type": "indirect", "valence_top_at": "Γ", "conduction_bottom_at": "K", "least_direct_gap_eV": 1.14, "least_direct_gap_at": "K", "band_gap_with_spin_orbit_eV": 0.94, "gap_type_with_spin_orbit": "direct, or nearly so", "least_direct_gap_with_spin_orbit_eV": 0.94}, "structure": {"cell": {"a": 3.481, "c": 13.903}, "sites": [["Mo", "1a", 0, 0, 0], ["Mo", "1b", "1/3", "2/3", 0.4844], ["Te", "1a", 0, 0, 0.3535], ["Te", "1a", 0, 0, 0.6149], ["Te", "1b", "1/3", "2/3", 0.8683], ["Se", "1b", "1/3", "2/3", 0.114]], "relaxed_in": "r²SCAN+rVV10", "starting_structure": "a calculated one from the Materials Project"}, "ground_state": {"method": "r²SCAN+rVV10", "program": "dft", "energy_above_hull_meV_per_atom": 21, "band_gap_eV": 0.67, "band_gap_with_spin_orbit_eV": 0.65, "magnetic_order": "none"}, "notes_on_the_results": {"notes": ["The remaining notes are on the crystal's structure and ground state.", "Learned potentials relaxed some other structures of this formula and put them higher, and DFT didn't calculate them, so one may still be lower."], "on_the_method": {"known_error": "In our tests on 27 semiconductors to which it gave under 1 eV, HSE06 missed the measured gap by 0.2 eV on average."}}, "run_times": {"this_property": ["HSE06 single point with band energies (6 atoms, 144 k-points, bands at 5 k-points): 27 s on 16 vCPUs (AMD EPYC).", "HSE06 single point (6 atoms, 144 k-points): 29 s on 16 vCPUs (AMD EPYC).", "HSE06 single point (6 atoms, 36 k-points): 10 s on 16 vCPUs (Intel Xeon).", "HSE06+SOC single point (6 atoms, 36 k-points): 27 s on 16 vCPUs (AMD EPYC).", "Together these used 25 vCPU-minutes."]}}